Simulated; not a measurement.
{"material": "amorphous Sb₅₄Si₁₄Se₃₂", "family": "selector and phase-change alloys", "design": {"base": "Sb", "second": "Se", "second_percent": 32, "third": "Si", "third_percent": 14, "fourth": null, "fourth_percent": 0}, "nominal_atomic_percent": {"Sb": 54.0, "Se": 32.0, "Si": 14.0}, "method": "One cell of this glass, which learned potentials quenched from the melt and DFT then relaxed. One cell's values scatter about the glass's. The melts were cooled under a load, which was chosen to bring six trial glasses near their measured densities. So fast a quench leaves more disorder than a real glass has, and the composition may really crystallise or unmix. VASP then calculated the cells in r²SCAN+rVV10 at one k-point, without spin. A cell counts as relaxed if no force is over 0.15 eV/Å. A learned potential proposes how the ions follow a strain or a field, and directions in which it slides are pinned. That can leave one cell's modulus a fifth too high. The moduli are Voigt's averages, an upper bound. Neighbours are counted within 0.4 Å of the sum of their covalent radii but not across four-membered rings, and their means are over the atoms. The mean bond length averages each kind of bond's median. The formation energy is from the elements' crystals and molecules, whose runs had their own cutoff and k-meshes, with no correction. The electrons' responses are plain r²SCAN's. The spectrum is of independent electrons on a finer mesh, with the empty bands raised by HSE06's shift. Tauc's line is fitted where α is 100,000 to 400,000 per cm. The index is at 1550 nm, from that spectrum alone. The index leaves out the defects' absorption, below the Tauc gap or under 0.25 eV in r²SCAN. A nearly gapless cell's index can be a fifth from the others'.", "check_against_measurements": {"summary": "Against measurements on chalcogenide films and glasses, this method's mean error, and its root-mean-square error in a change, were: density 3% low and 4% (32 cases, and 1 with no value); Young's modulus 14% low and 20% (32 cases); index 7% high and 11% (18 cases); dielectric constant κ 4% high and 24% (8 cases, and 2 with no value); Tauc gap 22% low and 29% (27 cases). Over amorphous materials of all sorts, they were 1% high and 2% for 50 bond lengths, and 1% high and 13% for 53 coordination numbers. Between like materials the Tauc gap did no better than predicting no change. There were too few cases to judge dielectric constant κ. No formation energy or thermal conductivity was compared.", "properties": {"density": {"bar": "met", "least_change_taken_as_resolved": "10%"}, "Young's modulus": {"bar": "missed, with an error in a change of 20%, against a bar of 13% and 44% for predicting no change", "least_change_taken_as_resolved": "22%"}, "refractive index": {"bar": "missed, with an error in a change of 11%, against a bar of 3.5% and 22% for predicting no change", "least_change_taken_as_resolved": "13%"}, "mean bond length": {"bar": "missed, with an error in a change of 2.7% among films, against a bar of 2% and 22% for predicting no change", "least_change_taken_as_resolved": "4%"}, "mean coordination number": {"bar": "missed, with an error in a change of 13% (15% among films), against a bar of 10% and 69% for predicting no change", "least_change_taken_as_resolved": "17%"}}, "failed": {"Tauc gap, between like materials": "an error in a change of 29%, against a bar of 9% and 24% for predicting no change"}}, "caution": "Some of these results are doubtful; see the notes after them.", "atoms_in_the_cell": {"Sb": 54, "Se": 32, "Si": 14}, "density_g_per_cm3": 4.942, "youngs_modulus_gpa": 23.18, "mean_coordination": 2.86, "mean_bond_length_angstrom": 2.651, "formation_energy_ev_per_atom": -0.082, "refractive_index": 4.256, "tauc_gap_ev": 0.605, "bulk_modulus_gpa": 15.154, "shear_modulus_gpa": 9.309, "hse06_gap_between_levels_at_gamma_ev": 0.722, "failures": ["It gave no response to a field. The electrons didn't reach self-consistency."], "structure_from_the_learned_potential": {"cubic_cell_side_angstrom": 14.426, "positions_angstrom": {"Sb": [[4.228, 3.953, 3.728], [9.271, 6.598, 10.003], [5.247, 6.522, 10.945], [11.351, 10.55, 7.357], [9.012, 7.051, 5.768], [11.791, 3.481, 5.152], [10.174, 4.72, 7.217], [14.286, 5.722, 7.877], [6.953, 5.279, 8.962], [12.878, 7.494, 5.014], [13.254, 0.192, 5.038], [3.724, 9.947, 7.518], [1.882, 7.821, 12.731], [0.578, 3.306, 10.862], [7.093, 2.639, 6.497], [11.095, 9.712, 4.626], [5.845, 4.2, 12.555], [2.707, 6.354, 4.145], [2.247, 5.166, 9.436], [5.67, 14.232, 8.598], [0.449, 12.238, 5.192], [7.697, 13.532, 4.358], [8.398, 3.647, 2.851], [4.681, 7.183, 6.898], [2.815, 9.985, 4.751], [6.309, 10.558, 6.421], [0.736, 8.459, 6.476], [10.297, 2.901, 13.976], [7.297, 7.959, 7.893], [10.666, 5.42, 3.387], [0.054, 4.758, 5.193], [11.454, 5.059, 11.308], [13.229, 7.203, 10.695], [9.245, 1.691, 4.79], [3.26, 0.049, 4.901], [0.051, 1.528, 7.436], [14.046, 7.541, 1.873], [11.405, 7.309, 7.486], [2.273, 0.945, 9.201], [4.781, 12.136, 4.307], [7.617, 7.964, 11.908], [5.822, 1.296, 4.308], [3.598, 3.153, 7.9], [12.392, 5.322, 0.985], [14.298, 9.42, 14.119], [2.219, 6.509, 1.33], [4.963, 8.076, 4.182], [3.246, 13.234, 7.49], [6.712, 4.978, 4.826], [8.665, 6.034, 13.712], [13.211, 10.952, 3.184], [14.199, 5.373, 12.69], [14.192, 10.902, 7.653], [12.735, 3.539, 9.06]], "Se": [[0.219, 1.6, 3.212], [0.184, 1.289, 13.906], [1.924, 9.277, 10.5], [6.556, 13.505, 12.515], [1.388, 4.047, 1.176], [7.394, 12.451, 7.785], [0.934, 12.767, 1.174], [10.06, 12.859, 10.437], [3.87, 9.418, 13.558], [3.483, 0.995, 1.279], [10.829, 9.893, 11.729], [13.277, 14.207, 9.27], [5.553, 10.59, 10.446], [7.431, 6.987, 1.418], [7.705, 13.648, 1.747], [10.07, 12.763, 14.024], [3.05, 12.687, 11.64], [7.899, 1.862, 14.033], [7.845, 10.202, 3.185], [6.499, 2.509, 10.59], [4.586, 11.598, 1.75], [10.631, 8.932, 1.295], [11.518, 1.43, 12.138], [13.568, 12.429, 12.273], [11.184, 1.52, 1.566], [2.009, 2.869, 5.814], [11.514, 12.961, 2.972], [5.099, 4.373, 1.23], [7.43, 10.423, 14.146], [3.465, 3.127, 12.624], [9.727, 1.372, 8.798], [10.878, 13.136, 6.579]], "Si": [[6.842, 11.569, 1.613], [7.601, 1.034, 11.951], [13.732, 13.636, 14.225], [11.333, 12.012, 12.303], [11.194, 14.039, 8.592], [1.233, 0.604, 1.428], [3.365, 3.152, 0.467], [3.556, 10.437, 11.579], [9.713, 0.703, 10.987], [8.36, 9.042, 1.303], [11.653, 13.83, 0.872], [12.314, 8.413, 12.761], [10.975, 7.164, 14.238], [5.182, 12.846, 10.777]]}}, "structure_relaxed_by_dft": {"cubic_cell_side_angstrom": 14.722, "positions_angstrom": {"Sb": [[4.172, 4.106, 3.678], [9.624, 7.104, 10.068], [5.55, 6.454, 11.005], [11.492, 10.399, 7.232], [9.435, 6.907, 5.629], [12.121, 3.635, 4.947], [10.254, 4.494, 7.032], [14.417, 5.646, 7.969], [7.529, 5.407, 9.078], [13.427, 7.65, 5.119], [13.289, 0.112, 5.324], [3.972, 10.073, 7.771], [2.281, 8.045, 12.903], [0.303, 3.351, 11.138], [6.595, 2.872, 6.629], [11.526, 9.707, 4.472], [5.959, 4.244, 12.802], [2.701, 6.571, 4.073], [2.016, 5.071, 9.595], [5.805, 14.558, 8.777], [0.303, 12.531, 5.338], [7.733, 13.877, 4.49], [8.492, 3.631, 3.161], [4.788, 7.306, 6.948], [2.783, 10.271, 5.148], [6.451, 10.795, 6.508], [0.854, 8.682, 6.723], [10.408, 2.869, 14.68], [7.511, 7.884, 7.688], [10.826, 5.332, 3.073], [14.673, 4.936, 5.157], [11.467, 5.33, 11.353], [13.517, 7.243, 10.884], [9.186, 2.197, 5.567], [3.188, 0.233, 5.138], [14.543, 1.43, 7.721], [14.278, 7.609, 1.664], [11.737, 7.506, 7.476], [2.058, 0.659, 9.392], [5.109, 12.544, 4.574], [7.727, 8.056, 12.082], [5.786, 1.329, 4.368], [3.501, 2.922, 8.303], [12.834, 5.416, 0.377], [0.038, 9.491, 14.228], [2.227, 6.651, 1.24], [4.861, 8.387, 4.276], [3.384, 13.536, 7.669], [6.599, 5.159, 4.854], [8.974, 6.18, 13.836], [13.626, 11.148, 3.175], [0.132, 5.64, 12.866], [14.271, 11.072, 7.679], [12.767, 3.644, 9.264]], "Se": [[0.302, 1.6, 3.456], [14.7, 1.423, 14.393], [2.139, 9.614, 10.733], [6.821, 13.716, 12.748], [1.407, 4.182, 1.189], [7.494, 12.863, 7.721], [0.908, 13.187, 1.264], [10.312, 13.24, 10.768], [3.982, 9.905, 13.86], [3.419, 1.115, 1.214], [11.319, 10.21, 11.764], [13.414, 14.657, 9.655], [5.777, 10.91, 10.691], [7.866, 7.0, 1.38], [7.898, 13.73, 1.867], [10.339, 12.923, 14.319], [3.275, 13.06, 11.849], [7.966, 1.889, 14.485], [8.245, 10.195, 3.313], [6.659, 2.47, 10.965], [4.898, 11.557, 2.191], [10.976, 9.094, 1.085], [11.598, 1.638, 12.597], [13.845, 12.831, 12.662], [11.222, 1.286, 1.855], [2.21, 2.736, 6.06], [11.751, 12.965, 3.02], [5.125, 4.485, 1.231], [7.63, 10.501, 14.589], [3.485, 3.378, 12.858], [9.77, 1.432, 9.248], [11.126, 13.743, 6.817]], "Si": [[7.149, 11.6, 1.823], [7.754, 1.047, 12.398], [13.951, 14.009, 14.641], [11.638, 12.312, 12.561], [11.336, 14.488, 8.879], [1.161, 0.755, 1.565], [3.374, 3.283, 0.423], [3.743, 10.808, 11.814], [9.875, 0.76, 11.436], [8.697, 9.111, 1.352], [11.84, 13.993, 0.98], [12.677, 8.645, 12.861], [11.287, 7.365, 14.266], [5.415, 13.162, 10.997]]}}, "notes_on_the_results": {"known_limit": "A later test found that the cells of amorphous Sb₅₄Si₁₄Se₃₂ have partly unmixed. On average, Sb is 81% of the atoms in a cell's richer half and 29% in the other, where a random mix would give about 62% and 46%. The means over the cells may therefore depend on their size, and needn't be a uniform film's."}, "run_times": ["melt and quench on a learned NEP in LAMMPS, and an anneal on PET-MAD-S 1.6, 6 runs (100 atoms): 999 to 1,168 s each on 4 vCPUs (AMD EPYC).", "r²SCAN+rVV10 relaxation in VASP, 6 runs (100 atoms): 530 to 1,325 s each on 16 vCPUs (AMD EPYC, Intel Xeon).", "r²SCAN response to a field in VASP, with no result, 3 runs: 91 to 6,946 s each on 16 vCPUs (AMD EPYC, Intel Xeon).", "r²SCAN+rVV10 elastic constants in VASP, 6 runs (100 atoms): 570 to 1,679 s each on 16 vCPUs (AMD EPYC).", "HSE06 levels in VASP, 4 runs (100 atoms): 157 to 225 s each on 16 vCPUs (AMD EPYC, Intel Xeon).", "r²SCAN optical spectrum in VASP, 4 runs (100 atoms): 571 to 597 s each on 16 vCPUs (AMD EPYC).", "r²SCAN response to a field in VASP (100 atoms): 7,701 s on 16 vCPUs (Intel Xeon)."]}